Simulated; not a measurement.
{"material": "amorphous La₆₀Ti₂₅Zr₁₀Ta₅ oxide", "nominal_atomic_percent": {"La": 22.02, "O": 63.3, "Ta": 1.83, "Ti": 9.17, "Zr": 3.67}, "how_its_cells_were_made": "The learned potential PET-MAD-S 1.6 cooled 6 melts of about 100 atoms (starting temperature 3500 to 4100 K) at 76 to 90 K/ps, with its pressure corrected to DFT's, to 45% of their starting temperature, and then to 300 K in a few ps. VASP, in r²SCAN+rVV10 without spin, then relaxed each glass's atoms and volume at 0 K. Springs kept the hot anions from pairing. So fast a quench leaves more disorder than a real glass has, and the composition may really crystallise or unmix.", "cell": "Number 3 of 6. One cell's values scatter about the glass's.", "atoms_in_the_cell": {"La": 22, "O": 64, "Ta": 2, "Ti": 9, "Zr": 4}, "structure": {"method": "A learned potential's quench, last relaxed in r²SCAN+rVV10 by our DFT code.", "cubic_cell_side_angstrom": 11.407, "positions_angstrom": {"La": [[3.87, 6.71, 2.09], [7.44, 8.85, 3.68], [1.13, 6.72, 6.74], [1.06, 10.13, 8.58], [10.4, 5.79, 3.83], [9.69, 0.93, 8.5], [3.89, 2.55, 5.95], [0.78, 8.73, 2.78], [11.06, 2.52, 5.41], [3.79, 5.11, 9.06], [6.69, 3.52, 11.07], [4.02, 1.13, 9.39], [6.69, 10.68, 6.74], [7.4, 10.51, 10.58], [8.86, 7.92, 8.15], [1.97, 1.03, 2.82], [10.78, 4.22, 9.27], [10.27, 2.97, 1.37], [1.11, 6.82, 10.97], [5.38, 6.01, 5.69], [3.45, 9.95, 0.32], [7.49, 2.42, 4.47]], "O": [[8.82, 4.45, 11.0], [8.63, 9.29, 5.87], [8.91, 4.84, 2.16], [7.29, 0.09, 3.86], [10.0, 6.93, 10.25], [10.07, 5.77, 7.35], [9.82, 9.98, 3.5], [0.96, 10.45, 4.49], [1.49, 6.05, 2.86], [7.42, 1.5, 9.5], [10.06, 0.52, 1.25], [8.33, 6.75, 3.86], [5.04, 2.03, 3.96], [11.21, 4.96, 0.3], [2.7, 8.58, 9.5], [11.33, 11.24, 6.68], [11.04, 8.57, 7.39], [7.28, 8.22, 9.97], [2.8, 5.24, 0.13], [1.34, 5.8, 8.84], [5.38, 3.18, 9.04], [9.55, 1.61, 3.58], [2.26, 8.11, 1.06], [1.19, 10.68, 1.41], [0.28, 3.51, 3.22], [7.48, 6.37, 6.86], [5.76, 5.07, 1.46], [8.22, 10.3, 8.39], [5.25, 9.76, 2.91], [4.39, 2.88, 0.45], [10.72, 10.68, 9.97], [5.48, 11.36, 0.0], [5.91, 5.65, 10.13], [5.0, 8.01, 0.33], [3.05, 8.2, 3.89], [3.63, 11.1, 4.97], [5.04, 10.09, 8.53], [9.18, 4.12, 5.27], [8.0, 1.4, 6.72], [3.77, 4.59, 6.83], [7.73, 6.88, 0.99], [5.41, 1.28, 7.27], [6.63, 2.23, 1.85], [4.33, 7.1, 7.64], [8.35, 3.77, 8.32], [10.91, 2.7, 7.6], [11.28, 7.8, 4.84], [2.11, 11.39, 10.33], [2.59, 3.05, 9.88], [3.84, 0.32, 1.95], [5.58, 8.87, 5.51], [2.57, 0.54, 7.52], [10.57, 7.18, 1.64], [2.55, 9.27, 6.81], [3.82, 4.84, 3.97], [5.87, 7.0, 3.36], [1.84, 1.63, 5.16], [6.49, 4.43, 3.81], [2.81, 3.31, 2.37], [1.03, 4.81, 5.32], [10.6, 2.04, 10.41], [6.53, 3.77, 6.42], [1.19, 2.12, 0.78], [7.67, 10.61, 1.57]], "Ta": [[9.49, 6.09, 0.46], [6.83, 2.53, 7.89]], "Ti": [[3.85, 8.77, 8.07], [2.01, 11.27, 5.88], [1.89, 4.55, 3.65], [6.38, 7.1, 11.05], [7.17, 5.75, 2.74], [4.24, 9.44, 4.39], [8.55, 4.91, 6.83], [2.63, 3.39, 0.27], [9.05, 0.01, 2.72]], "Zr": [[10.59, 9.6, 5.59], [5.86, 0.3, 2.13], [0.28, 0.43, 11.32], [4.89, 3.47, 2.54]]}}, "density": {"method": "The volume that VASP's r²SCAN+rVV10 gave after the learned potential's quench.", "known_error": "It was 4% from the measured density (root mean square) in 45 oxide glasses and dense films.", "g_per_cm3": 5.86}, "thermal_conductivity": {"method": "Calculated by the harmonic theory of Allen and Feldman, in r²SCAN+rVV10 without spin, by our plane-wave PAW DFT code. That relaxed the cell's atoms again at its volume, to 0.003 eV/Å, and found its force constants by perturbation theory, at 500 eV and Γ. They were interpolated to 4×4×4 wavevectors, with the long-ranged forces of the Born charges. A mode's diffusivity sums its couplings to the others by the heat flux, and we gave that sum's delta function a Gaussian's standard deviation of 0.94 meV, which is four spacings of the lower half of the modes. The modes have Bose–Einstein statistics, and the structure is frozen at every temperature. Anharmonicity, the long free paths of sound waves, any electrons' heat and a film's interfaces are left out.", "known_error": "It usually reads low, and it failed its check on films. For about 55 bulk oxide glasses at room temperature, it gave a median 0.8 of the measured value, and 0.65 to 1.1 for eight in ten. About a quarter of those were measured as diffusivities, which we multiplied by our own heat capacities. For 19 oxide and nitride films the median was 0.8 too, but that range was 0.5 to 1.6, and it predicted the changes between one laboratory's films no better than assuming none. In–Zn and In–Ga–Zn oxides read 0.45 to 0.75, and no oxide of Hf or Zr could be checked. Other temperatures are nearly unchecked, and the cold values can be much lower still, as Si₃N₄'s was at 100 K.", "cautions": ["Some of these results are doubtful; see the notes after them."], "at_300_k_w_per_m_k": 0.747, "along_x_y_and_z_at_300_k_w_per_m_k": [0.769, 0.699, 0.773], "by_temperature_w_per_m_k": {"100 K": 0.383, "150 K": 0.524, "200 K": 0.626, "250 K": 0.697, "300 K": 0.747, "400 K": 0.808, "500 K": 0.842, "600 K": 0.861}, "notes_on_the_results": {"cautions": ["In this cell, some interpolated modes away from Γ are imaginary, and are left out."]}}, "dielectric_response": {"method": "Perturbation theory in r²SCAN+rVV10 by our DFT code, on a shifted 2×2×2 mesh, with the ions' part from the harmonic modes at Γ. One soft mode can dominate that part in a cell.", "known_error": "These weren't themselves checked against measurements. In 356 oxide cells both constants were a median 2% above those of a method in VASP, whose static constant erred by about 25% against measured oxides. That one was 1.6 to 1.8 times too high for five of nine films with much La or Zr, and only 0.4 to 0.6 of the four highest measured constants, those of Nb₂O₅, SrTa₂O₆, LaLuO₃ and a bismuth borate.", "electronic_dielectric_constant": 4.4, "static_dielectric_constant": 25.2, "mean_born_charges_e": {"La": 4.24, "O": -2.55, "Ta": 5.77, "Ti": 4.25, "Zr": 4.96}}, "run_times": ["r²SCAN+rVV10 relaxation, perturbation theory with a field and Allen–Feldman sums in our DFT code (101 atoms): 620 s on 16 vCPUs (AMD EPYC)."]}